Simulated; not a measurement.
{"formula": "C4H12N2O6V2", "space_group": "P2_1/c", "property": "electric field gradients and quadrupole couplings", "method": {"name": "r²SCAN+U+rVV10 (U = 1 eV on V)", "program": "dft", "known_error": "In our tests on 74 crystals, none a known magnet or with a U, 83 quadrupole couplings lay typically 10% from the measured ones, but small ones can be far off, and in four salts with nearly degenerate d orbitals Fe's Mössbauer splittings were mostly 1.6 to 3 times too large."}, "notes": ["The gradients are for atoms at rest. Vzz is the tensor's principal value of largest size. A coupling is the size of eQVzz/h, for the isotope's tabulated quadrupole moment Q (Stone, IAEA, INDC(NDS)-0833, 2021). A site's number counts its element's sites in the structure's order.", "Our tests had no ²H, and no ¹⁴N in a molecule. Where water or a CH₃, NH₃ or NH₄ group turns, a measured coupling is an average, and can be far smaller.", "The remaining notes are on the crystal's structure and ground state.", "In our tests on oxides, the gap in r²SCAN with a U missed measured ones by 0.5 eV on average, and was about as often too wide as too narrow."], "structure": {"cell": {"a": 6.004, "b": 14.129, "c": 5.482, "beta": 101.82}, "sites": [["N", "4e", 0.1425, 0.0777, 0.4595], ["H", "4e", 0.0314, 0.6543, 0.808], ["H", "4e", 0.0431, 0.1111, 0.3013], ["H", "4e", 0.125, 0.0554, 0.8323], ["H", "4e", 0.2882, 0.1178, 0.5124], ["H", "4e", 0.2913, 0.5197, 0.7527], ["H", "4e", 0.3143, 0.5486, 0.0735], ["V", "4e", 0.4186, 0.6913, 0.4831], ["C", "4e", -0.0118, 0.5808, 0.8367], ["C", "4e", 0.2012, 0.5217, 0.9058], ["O", "4e", 0.1424, 0.6739, 0.3939], ["O", "4e", 0.4484, 0.1001, 0.0958], ["O", "4e", 0.5033, 0.2062, 0.681]], "relaxed_in": "r²SCAN+U+rVV10 (U = 1 eV on V)", "starting_structure": "a measured one from the Crystallography Open Database"}, "values": {"sites": {"N": {"Vzz_1e21_V_per_m2": -2.71, "asymmetry": 0.66, "isotope": "14N", "quadrupole_coupling_size_MHz": 1.34, "highest_NQR_line_MHz": 1.23}, "H1": {"Vzz_1e21_V_per_m2": 2.62, "asymmetry": 0.06, "isotope": "2H", "quadrupole_coupling_size_MHz": 0.181, "highest_NQR_line_MHz": 0.138}, "H2": {"Vzz_1e21_V_per_m2": 1.96, "asymmetry": 0.02, "isotope": "2H", "quadrupole_coupling_size_MHz": 0.136, "highest_NQR_line_MHz": 0.102}, "H3": {"Vzz_1e21_V_per_m2": 2.61, "asymmetry": 0.08, "isotope": "2H", "quadrupole_coupling_size_MHz": 0.181, "highest_NQR_line_MHz": 0.139}, "H4": {"Vzz_1e21_V_per_m2": 2.73, "asymmetry": 0.03, "isotope": "2H", "quadrupole_coupling_size_MHz": 0.189, "highest_NQR_line_MHz": 0.143}, "H5": {"Vzz_1e21_V_per_m2": 2.63, "asymmetry": 0.04, "isotope": "2H", "quadrupole_coupling_size_MHz": 0.182, "highest_NQR_line_MHz": 0.138}, "H6": {"Vzz_1e21_V_per_m2": 2.48, "asymmetry": 0.06, "isotope": "2H", "quadrupole_coupling_size_MHz": 0.172, "highest_NQR_line_MHz": 0.131}, "V": {"Vzz_1e21_V_per_m2": -3.72, "asymmetry": 0.42, "Vzz_axis": "at 37° to its shortest bond (to O)", "isotope": "51V", "quadrupole_coupling_size_MHz": 4.68, "highest_NQR_line_MHz": 0.985}, "C1": {"Vzz_1e21_V_per_m2": 3.72, "asymmetry": 0.34}, "C2": {"Vzz_1e21_V_per_m2": 3.81, "asymmetry": 0.37}, "O1": {"Vzz_1e21_V_per_m2": -2.98, "asymmetry": 0.3, "isotope": "17O", "quadrupole_coupling_size_MHz": 1.84, "highest_NQR_line_MHz": 0.543}, "O2": {"Vzz_1e21_V_per_m2": -2.89, "asymmetry": 0.51, "isotope": "17O", "quadrupole_coupling_size_MHz": 1.79, "highest_NQR_line_MHz": 0.513}, "O3": {"Vzz_1e21_V_per_m2": -3.79, "asymmetry": 0.65, "isotope": "17O", "quadrupole_coupling_size_MHz": 2.35, "highest_NQR_line_MHz": 0.658}}}, "ground_state": {"method": "r²SCAN+U+rVV10", "program": "dft", "energy_above_hull_meV_per_atom": 138, "magnetic_order": "none"}, "notes_on_the_results": {"notes": ["By Löwdin's projections, V's d orbitals hold 3.28 electrons, and dxy + dx²−y² − (dxz + dyz)/2 − dz² is −0.23, with z along the axis of Vzz. These counts move charge from anions to cations, so they compare only between sites with like neighbours, and to about 0.03 electron. A positive imbalance makes Vzz more positive, but uneven p orbitals, which aren't counted, often outweigh it."]}, "run_times": {"this_property": ["r²SCAN+U+rVV10 single point with electric field gradients (52 atoms, 96 k-points): 25 s on 16 vCPUs (AMD EPYC).", "r²SCAN+U+rVV10 single point (52 atoms, 96 k-points): 31 s on 16 vCPUs (AMD EPYC).", "Together these used 15 vCPU-minutes."]}}